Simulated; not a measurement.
{"formula": "Fe2Pd3", "space_group": "Cmcm", "property": "magnetocrystalline anisotropy and orbital moments", "method": {"name": "r²SCAN with spin–orbit coupling, in the projected form, by second variation, summed by tetrahedra, without the spins' canting", "program": "dft", "known_error": "On 20 ferromagnetic metals in our tests, given their measured structures and orders, it had the measured easy direction for 16 and the anisotropy constant within a factor of two for 10, but another order can reverse its sign. r²SCAN has no unique form for spins that can tilt. On 60 random magnets with small cells, in the DFT code but with smearing, older PAW data and coarser k-meshes, the spin–orbit part in its multicollinear form, which we trust less, differed from the projected form's by a median of 21%, and had the other sign for 6."}, "notes": ["The anisotropy field is 2K/M, the magnetic hardness is √(K/μ₀M²), and the bound on the energy product is for a coercivity as large as that field.", "The anisotropy is for 0 K, and includes the dipolar energy. We haven't tested the orbital moments against measurements.", "An element's sites are numbered as they come in the structure.", "The remaining notes are on the crystal's structure and ground state.", "r²SCAN puts the magnetic metals Cr, Fe and Co too low in energy beside many of their compounds, so one that has been made can seem unstable, most of all where that element is among its competing phases.", "r²SCAN can give a metal moments that are too large, or that the real one lacks, and can choose the wrong order."], "values": {"anisotropy_constant_MJ_per_m3": 0.82, "anisotropy_energy_meV_per_magnetic_atom": 0.18, "easy_axis": "a", "direction_is_clear_of_the_k_point_error": true, "anisotropy_field_T": 1.7, "magnetic_hardness_parameter": 0.82, "bound_on_the_energy_product_kJ_per_m3": 302, "spin_magnetisation_T": 1.23, "orbital_moments_μB": {"spins along a": {"Fe": 0.062, "Pd1": 0.037, "Pd2": 0.033}, "spins along b": {"Fe": 0.055, "Pd1": 0.037, "Pd2": 0.032}}}, "structure": {"cell": {"a": 14.095, "b": 4.524, "c": 4.443}, "sites": [["Fe", "8g", 0.1031, 0.2101, 0.25], ["Pd", "4c", 0, 0.7051, 0.25], ["Pd", "8g", 0.1937, 0.7061, 0.25]], "relaxed_in": "r²SCAN", "starting_structure": "a calculated one from the Alexandria database"}, "ground_state": {"method": "r²SCAN", "program": "dft", "energy_above_hull_meV_per_atom": 32, "magnetic_order": "ferromagnetic"}, "notes_on_the_results": {"notes": ["Spin–orbit coupling is added to the collinear state by second variation. In r²SCAN the spin moments within atomic spheres are Fe 3.41, Pd1 0.34, Pd2 0.31 μB. The magnetic atoms are taken to be those of Fe.", "The easiest direction is a. Spins along b cost 0.182 meV per magnetic atom more, and along c, the hardest, 0.184. The barrier between the first two is K = 0.82 MJ/m³, to within about 0.04 from the k-points and how they are summed.", "In meV per magnetic atom, the energy along b less that along a is made of +0.182 from spin–orbit coupling in second variation with smearing, +0.013 from removing the smearing and −0.013 from the dipolar fields between the atoms (without a sample's shape). Half the change in each element's spin–orbit energy is Fe +0.179, Pd +0.008. That splits what two elements cause together equally between them, and would add up to the first part if second order were exact.", "Orbital moments are means over a site's atoms, projected on orthogonalised (Löwdin) atomic orbitals, in second variation, and positive where parallel to the atom's spin.", "The dipolar part is summed over the spin density of the run without spin–orbit coupling. It leaves out each atom's field on itself, taking an atom to be all the points that lie nearest to it.", "In its projected form, r²SCAN sees the spin density only along the direction that is being tested, so a tilt of the spins away from that direction has no exchange field. Symmetry lets the spins cant when they lie along some of these directions. The projected form leaves out the energy of that canting, which can exceed the whole anisotropy, and reverse its sign.", "The finest k-mesh has 2,304 points. The directions' energies are summed on it by tetrahedra, which have no smearing but converge more slowly with the k-mesh. The density, the spin and orbital moments and the elements' shares have a Gaussian smearing of 0.1 eV. The PAW data and the cutoff, of 561 eV, are the defaults of the DFT code."]}, "run_times": {"this_property": ["r²SCAN single point (10 atoms, 288 k-points, spin-polarised): 70 s on 4 vCPUs (Intel Xeon).", "NumPy and SciPy, dipolar sum over the spin density: 8 s on 4 vCPUs (Intel Xeon).", "r²SCAN single point with force-theorem magnetic anisotropy, continued from the converged state (10 atoms, 288 k-points, 2,304-point k-mesh for the non-self-consistent bands, spin-polarised): 8.4 min on 4 vCPUs (Intel Xeon).", "Together these used 39 vCPU-minutes."]}}